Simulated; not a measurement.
{"title": "Si₂H₆(g) + H* → SiH₃* + SiH₄(g), at a surface Ge atom on H-covered Ge(001)-2×1", "sort": "exchange with a surface group", "process": "epitaxy on Ge from the vapour, or its doping, pretreatment or contamination", "equation": "Si₂H₆(g) + H* → SiH₃* + SiH₄(g)", "surface": "H-covered Ge(001)-2×1: rows of dimers, eight to a cell. Each dangling bond bears H. The site is a surface Ge atom. In the equation, * marks a group on the surface.", "molecules": ["disilane"], "series": [{"series": "exchange with a surface group, as the crystal changes (reaction: Si₂H₆(g) + H* → SiH₃* + SiH₄(g); face: (001)-2×1; cover of the other sites: H)", "what_changes": "the crystal", "here": "Ge, at a surface Ge atom"}, {"series": "exchange with a surface group, as the reaction changes (crystal: Ge; face: (001)-2×1; cover of the other sites: H; at a surface Ge atom)", "what_changes": "the reaction", "here": "Si₂H₆(g) + H* → SiH₃* + SiH₄(g)"}, {"series": "exchange with a surface group, as the face changes (reaction: Si₂H₆(g) + H* → SiH₃* + SiH₄(g); crystal: Ge; cover of the other sites: H; at a surface Ge atom)", "what_changes": "the face", "here": "(001)-2×1"}, {"series": "exchange with a surface group, as the site's atoms change (reaction: Si₂H₆(g) + H* → SiH₃* + SiH₄(g); crystal: Ge; face: (001)-2×1; cover of the other sites: H)", "what_changes": "the site's atoms", "here": "at a surface Ge atom"}], "method": {"slab": "The slab has 7 atomic layers, and was built at the bulk's r²SCAN+rVV10 lattice constants. Its lowest two layers are held, as is the underside's ending of H. The top's reconstruction and cover were chosen, and weren't tested against others. For this record DFT relaxed all but the 64 held atoms of the slab's 160 (Ge₁₁₂H₄₈), in a periodic cell of 16.00 by 16.00 Å at 90° (2.56 nm²) that is 27.5 Å high.", "dft": "Plane-wave PAW DFT in our DFT code, with a cutoff of 510 eV (around which the plane waves fade out), the single k-point (0.25, 0.25), Gaussian smearing of 0.02 eV and a dipole correction. Each gas is one molecule in a box, at the same cutoff. Structures were converged on r²SCAN+rVV10's own forces, to 0.03 eV/Å unless a doubt says otherwise, by our optimiser, in which a learned potential only chooses the next point. Each energy is then a single point with a search for lower electronic states, magnetic ones included. The values in HSE06-D3(BJ), rev-vdW-DF2, RPBE and ωB97M-V are such single points on r²SCAN+rVV10's structures, and not those methods' own minima or saddles. RPBE has no dispersion term, so can put a state that dispersion binds, as it does a large adsorbed molecule, far too high. The values on a finer k-mesh are single points on the same structures. VASP 6.6.1 repeated r²SCAN+rVV10's single points, with its own PAW datasets and a cutoff of 600 eV.", "search": "Paths were searched with the potential PET-MAD (PET-MAD-S 1.6, learned from r²SCAN without spin), with D3(BJ) added. From 2 choices of reacting atoms it relaxed 112 poses with the bonds half made, tried to climb from 20 of them to saddles, and drove the bonds from 10 other starts, and found 6 paths, repeats included. The choices were of these sorts: the two bonds swap partners; the molecule's Si atom gives one of its own H atoms to the leaving group, and takes the surface's. One of the lowest paths was then tried in DFT. Each saddle has a negative curvature in DFT, and was followed down on both sides. A lower path, or another reaction altogether, may exist. Any barrier between the gas and the path's start wasn't searched for in DFT.", "clusters": "A value “on a cluster” is the slab's in ωB97M-V, plus the named method's less ωB97M-V's on H16Ge4Si2, which is cut from each structure around the reacting atoms, with H on its 8 cut bonds. A gas is its own cluster. Those runs are our DFT code's, all-electron and scalar-relativistic, with the functionals in x2c-TZVPPall with added diffuse functions, and with no counterpoise correction. CCSD(T) is on restricted Hartree–Fock orbitals, with a frozen core and frozen natural orbitals, in x2c-TZVPPall, and MP2 adds the step to x2c-QZVPPall with diffuse functions, without extrapolating. Whatever the cluster leaves out, such as most of a molecule's binding by dispersion, stays the hybrid's. As a test of the cut, the change from r²SCAN+rVV10 to ωB97M-V in the barrier differs by 0.03 eV between cluster and slab, or 1% of that value.", "zero_point_terms": "They are harmonic, from the vibrations of 14 atoms at and around the reacting bonds, with all the others held. Each is for r²SCAN+rVV10's own states, and needn't suit a method whose value is between others.", "warnings": "The optimiser's points go through the program's interface for dynamics, which can warn of a trajectory's energy whenever the search jumps to an unrelated structure. A real change of electronic state at a given structure shows against its single point, and is then listed as a doubt."}, "known_errors": ["This sort of step hasn't been checked against measurements. Where 17 of our saddles' energies from the gas were set against experiments, mostly for small molecules on silicon and metals, r²SCAN+rVV10 was off by 0.38 eV on average (70% of their mean size), and too low in 16. On the same structures the error was 0.30 eV (55%) in rev-vdW-DF2, 0.28 eV (51%) in RPBE.", "In 94 random steps of this kind, a second search with two to four times the tries found a path more than 0.1 eV lower, or one with no barrier, in 6, where barriers averaged 1.0 eV. Six slower ones hadn't ended, and neither search can find a mechanism that wasn't among its routes.", "On our structures, mostly of non-metals, VASP's single points repeated 133 of r²SCAN+rVV10's barriers to 0.008 eV on average (1% of their mean size), and 159 reaction energies to 0.012 eV (1%). A finer k-mesh moved such values by under 0.01 eV on average (under 1%), and by 0.17 eV at most.", "Energies are electronic ones, extrapolated to no smearing, with no zero-point, thermal or entropy terms and no spin–orbit coupling. They hold for this slab and coverage, and the slab's size wasn't varied for this case."], "reacting_bonds": {"site_and_mechanism": "the two bonds swap partners", "bonds_to_form": ["Si161–Ge11", "Si162–H159"], "bonds_to_break": ["Si161–Si162", "Ge11–H159"]}, "outcome": "One saddle was found on the path.", "values": [{"quantity": "barrier", "definition": "The energy of the saddle less that of the path's start.", "eV": {"r²SCAN+rVV10": 2.22, "CCSD(T) on a cluster": 2.54, "HSE06-D3(BJ)": 2.24, "rev-vdW-DF2": 2.01, "RPBE": 2.08, "ωB97M-V": 2.58, "r²SCAN+rVV10 on a finer k-mesh": 2.22, "r²SCAN+rVV10 in VASP": 2.21}, "agreement": "The slab's 4 methods with dispersion span 0.57 eV, or 26% of r²SCAN+rVV10's value.", "zero_point_term_to_add_eV": {"r²SCAN+rVV10": -0.05}}, {"quantity": "saddle's energy from the gas", "definition": "The energy of the saddle less that of the reactants apart. It's negative where the saddle lies below the gas's level.", "eV": {"r²SCAN+rVV10": 1.85, "CCSD(T) on a cluster": 2.04, "HSE06-D3(BJ)": 1.68, "rev-vdW-DF2": 1.67, "RPBE": 2.45, "ωB97M-V": 2.07, "r²SCAN+rVV10 on a finer k-mesh": 1.84, "r²SCAN+rVV10 in VASP": 1.83}, "agreement": "The slab's 4 methods with dispersion agree on the sign, and span 0.40 eV, or 22% of r²SCAN+rVV10's value. RPBE, without dispersion, has the same sign as r²SCAN+rVV10.", "zero_point_term_to_add_eV": {"r²SCAN+rVV10": -0.01}}, {"quantity": "reverse barrier", "definition": "The energy of the saddle less that of the path's end.", "eV": {"r²SCAN+rVV10": 2.45, "CCSD(T) on a cluster": 2.77, "HSE06-D3(BJ)": 2.47, "rev-vdW-DF2": 2.28, "RPBE": 2.48, "ωB97M-V": 2.79, "r²SCAN+rVV10 on a finer k-mesh": 2.45, "r²SCAN+rVV10 in VASP": 2.45}, "agreement": "The slab's 4 methods with dispersion span 0.51 eV, or 21% of r²SCAN+rVV10's value.", "zero_point_term_to_add_eV": {"r²SCAN+rVV10": -0.06}}, {"quantity": "largest rise", "definition": "Each method's own largest rise from one state to a later one, between the reactants and the products, among the states that it calculated. In r²SCAN+rVV10 it's from the path's start to the saddle.", "eV": {"r²SCAN+rVV10": 2.22, "CCSD(T) on a cluster": 2.54, "HSE06-D3(BJ)": 2.24, "rev-vdW-DF2": 2.01, "RPBE": 2.45, "ωB97M-V": 2.58, "r²SCAN+rVV10 on a finer k-mesh": 2.22, "r²SCAN+rVV10 in VASP": 2.21}, "agreement": "The slab's 4 methods with dispersion span 0.57 eV, or 26% of r²SCAN+rVV10's value.", "zero_point_term_to_add_eV": {"r²SCAN+rVV10": -0.05}}, {"quantity": "adsorption energy", "definition": "The energy of the path's start less that of the reactants apart. It's negative where the gas binds, before it reacts. Only places near the reacting sites were searched.", "eV": {"r²SCAN+rVV10": -0.37, "CCSD(T) on a cluster": -0.5, "HSE06-D3(BJ)": -0.56, "rev-vdW-DF2": -0.34, "RPBE": 0.37, "ωB97M-V": -0.51, "r²SCAN+rVV10 on a finer k-mesh": -0.37, "r²SCAN+rVV10 in VASP": -0.38}, "agreement": "The slab's 4 methods with dispersion agree on the sign, and span 0.22 eV, or 59% of r²SCAN+rVV10's value. RPBE, without dispersion, has the opposite sign to r²SCAN+rVV10.", "zero_point_term_to_add_eV": {"r²SCAN+rVV10": 0.04}}, {"quantity": "reaction energy", "definition": "The energy of the products apart less that of the reactants apart. It's negative where the step releases energy. The surface after was relaxed from this path's end, and may not be in its lowest form.", "eV": {"r²SCAN+rVV10": -0.42, "CCSD(T) on a cluster": -0.49, "HSE06-D3(BJ)": -0.51, "rev-vdW-DF2": -0.44, "RPBE": -0.24, "ωB97M-V": -0.47, "r²SCAN+rVV10 on a finer k-mesh": -0.42, "r²SCAN+rVV10 in VASP": -0.43}, "agreement": "The slab's 4 methods with dispersion agree on the sign, and span 0.09 eV, or 21% of r²SCAN+rVV10's value. RPBE, without dispersion, has the same sign as r²SCAN+rVV10.", "zero_point_term_to_add_eV": {"r²SCAN+rVV10": 0.0}}, {"quantity": "reaction energy before anything leaves", "definition": "The energy of the path's end less that of the reactants apart.", "eV": {"r²SCAN+rVV10": -0.61, "CCSD(T) on a cluster": -0.73, "HSE06-D3(BJ)": -0.79, "rev-vdW-DF2": -0.61, "RPBE": -0.03, "ωB97M-V": -0.72, "r²SCAN+rVV10 on a finer k-mesh": -0.61, "r²SCAN+rVV10 in VASP": -0.63}, "agreement": "The slab's 4 methods with dispersion agree on the sign, and span 0.18 eV, or 30% of r²SCAN+rVV10's value.", "zero_point_term_to_add_eV": {"r²SCAN+rVV10": 0.05}}, {"quantity": "desorption energy of what leaves", "definition": "The energy of the products apart less that of the path's end. It includes the surface's relaxation afterwards, and no barrier to it was searched for.", "eV": {"r²SCAN+rVV10": 0.19, "CCSD(T) on a cluster": 0.24, "HSE06-D3(BJ)": 0.29, "rev-vdW-DF2": 0.17, "RPBE": -0.21, "ωB97M-V": 0.25, "r²SCAN+rVV10 on a finer k-mesh": 0.19, "r²SCAN+rVV10 in VASP": 0.19}, "agreement": "The slab's 4 methods with dispersion agree on the sign, and span 0.12 eV, or 63% of r²SCAN+rVV10's value. RPBE, without dispersion, has the opposite sign to r²SCAN+rVV10.", "zero_point_term_to_add_eV": {"r²SCAN+rVV10": -0.05}}], "rate_constants": {"about": "log₁₀ of rates in s⁻¹ over one saddle at one site, by harmonic transition-state theory. Each takes its method's energies, and r²SCAN+rVV10's quantum vibrations of the atoms that the zero-point terms cover, with those under 50 cm⁻¹ raised to that. The spread is that of the methods with dispersion. It isn't the whole error, since tunnelling, other paths, anharmonic motion and the other atoms' entropy are left out. None is given where a barrier is too low for the theory, or from a molecule that the method binds by under 3kT. They haven't been checked against measurements, and aren't rates of growth or etching.", "tables": [{"of": "From the gas over the saddle. It's for a free site and an ideal gas at 1 Torr, and holds while adsorbed molecules mostly desorb again. None is given where they would mostly fill the site.", "rates": [{"celsius": 300, "log10_per_second": {"r²SCAN+rVV10": -13.8, "CCSD(T) on a cluster": -15.6, "HSE06-D3(BJ)": -12.4, "rev-vdW-DF2": -12.3, "RPBE": -19.1, "ωB97M-V": -15.8}, "spread_in_decades": 3.5}, {"celsius": 400, "log10_per_second": {"r²SCAN+rVV10": -11.3, "CCSD(T) on a cluster": -12.8, "HSE06-D3(BJ)": -10.0, "rev-vdW-DF2": -10.0, "RPBE": -15.8, "ωB97M-V": -13.0}, "spread_in_decades": 3.0}, {"celsius": 500, "log10_per_second": {"r²SCAN+rVV10": -9.4, "CCSD(T) on a cluster": -10.7, "HSE06-D3(BJ)": -8.3, "rev-vdW-DF2": -8.3, "RPBE": -13.3, "ωB97M-V": -10.9}, "spread_in_decades": 2.6}]}, {"of": "From the path's start over the saddle. The molecule can desorb instead, so this doesn't rank gases by how readily they react.", "rates": [{"celsius": 300, "log10_per_second": {"r²SCAN+rVV10": -6.0, "CCSD(T) on a cluster": -8.9, "HSE06-D3(BJ)": -6.3, "rev-vdW-DF2": -4.2, "RPBE": null, "ωB97M-V": -9.2}, "spread_in_decades": 5.0}, {"celsius": 400, "log10_per_second": {"r²SCAN+rVV10": -3.2, "CCSD(T) on a cluster": -5.6, "HSE06-D3(BJ)": -3.4, "rev-vdW-DF2": -1.6, "RPBE": null, "ωB97M-V": -5.9}, "spread_in_decades": 4.3}, {"celsius": 500, "log10_per_second": {"r²SCAN+rVV10": -1.0, "CCSD(T) on a cluster": -3.1, "HSE06-D3(BJ)": -1.2, "rev-vdW-DF2": 0.3, "RPBE": null, "ωB97M-V": -3.4}, "spread_in_decades": 3.7}]}, {"of": "Backwards from the path's end over the saddle. The molecule can desorb instead, so this doesn't rank gases by how readily they react.", "rates": [{"celsius": 300, "log10_per_second": {"r²SCAN+rVV10": null, "CCSD(T) on a cluster": -11.6, "HSE06-D3(BJ)": -8.9, "rev-vdW-DF2": null, "RPBE": null, "ωB97M-V": -11.8}}, {"celsius": 400, "log10_per_second": {"r²SCAN+rVV10": null, "CCSD(T) on a cluster": -8.0, "HSE06-D3(BJ)": -5.8, "rev-vdW-DF2": null, "RPBE": null, "ωB97M-V": -8.2}}, {"celsius": 500, "log10_per_second": {"r²SCAN+rVV10": null, "CCSD(T) on a cluster": null, "HSE06-D3(BJ)": -3.4, "rev-vdW-DF2": null, "RPBE": null, "ωB97M-V": null}}]}]}, "states": {"about": "All of these are r²SCAN+rVV10's, unless a key names another method. An atom's number is its place in the cell, and a bonded neighbour is any atom within about 1.3 times the sum of the covalent radii, which at a saddle can be a mere contact. Energies count from the surface before the step, with any arriving gas far away. An imaginary wavenumber is from DFT's curvature along a direction that the optimiser's model gave, so its size is a lower limit. Stiff vibrations are the harmonic ones above 1300 cm⁻¹, of the atoms around the reacting bonds alone. Bader's charges are left out where their basins were doubtful, and on a slab with covalent bonds between like atoms, where their signs can mislead. Löwdin's are on another scale, and are too positive by the electrons that their orbitals miss, as their mean shows. A slab's gap and edges are those of the whole thin slab at its k-points, surface states and underside included, so they aren't the material's own. Those points omit Γ, so they can overstate even the slab's gap, and serve only to compare states. Where a molecule has no bound empty level, its LUMO is a state of its box. The dipole is the whole cell's, and is positive where its positive end is on top.", "in_order": [{"state": "the surface before the step", "is": "a minimum", "lengths_Å": {"Ge11–H159": 1.54}, "stiff_vibrations_per_cm": [2048, 2054], "bonded_neighbours_Å": {"Ge11": "H159 1.54, Ge23 2.45, Ge27 2.45, Ge12 2.50", "H159": "Ge11 1.54"}, "loewdin_charges_e": {"Ge11": 0.1, "H159": -0.02, "mean of all atoms": 0.03}, "gap_eV": {"r²SCAN+rVV10": 1.78, "HSE06-D3(BJ)": 2.17}, "band_edges_from_the_vacuum_eV": {"r²SCAN+rVV10": {"highest_filled": -5.12, "lowest_empty": -3.34}, "HSE06-D3(BJ)": {"highest_filled": -5.29, "lowest_empty": -3.12}}, "dipole_e_Å": 0.2}, {"state": "the arriving gas", "is": "a molecule of Si₂H₆", "lengths_Å": {"Si161–Si162": 2.34}, "stiff_vibrations_per_cm": [2209, 2214, 2215, 2216, 2224, 2225], "bonded_neighbours_Å": {"Si161": "H166 1.48, H167 1.48, H168 1.48, Si162 2.34", "Si162": "H165 1.48, H164 1.48, H163 1.48, Si161 2.34"}, "loewdin_charges_e": {"Si161": 0.4, "Si162": 0.4, "mean of all atoms": 0.05}, "homo_lumo_gap_eV": {"r²SCAN+rVV10": 7.19, "HSE06-D3(BJ)": 7.45}}, {"state": "the path's start", "is": "a minimum", "energy_eV": -0.37, "lengths_Å": {"Si161–Ge11": 4.02, "Si162–H159": 2.85, "Si161–Si162": 2.35, "Ge11–H159": 1.54}, "stiff_vibrations_per_cm": [2036, 2054, 2183, 2192, 2201, 2205, 2209, 2214], "bonded_neighbours_Å": {"Ge11": "H159 1.54, Ge27 2.45, Ge23 2.45, Ge12 2.49", "H159": "Ge11 1.54", "Si161": "H166 1.49, H168 1.49, H167 1.49, Si162 2.35", "Si162": "H164 1.49, H165 1.49, H163 1.49, Si161 2.35"}, "loewdin_charges_e": {"Ge11": 0.1, "H159": -0.04, "Si161": 0.37, "Si162": 0.37, "mean of all atoms": 0.03}, "gap_eV": {"r²SCAN+rVV10": 1.78, "HSE06-D3(BJ)": 2.17}, "dipole_e_Å": 0.17}, {"state": "the saddle", "is": "a saddle", "energy_eV": 1.85, "lengths_Å": {"Si161–Ge11": 3.02, "Si162–H159": 1.76, "Si161–Si162": 2.72, "Ge11–H159": 2.27}, "angles_deg": {"Si162–Si161–Ge11": 86, "H159–Ge11–Si161": 32, "Si161–Si162–H159": 34, "Ge11–H159–Si162": 151}, "imaginary_wavenumber_per_cm": 776, "stiff_vibrations_per_cm": [1782, 2029, 2100, 2224, 2230, 2268, 2275, 2276], "bonded_neighbours_Å": {"Ge11": "Ge23 2.48, Ge27 2.48, Ge12 2.54", "H159": "Si161 1.60, Si162 1.76", "Si161": "H168 1.47, H167 1.48, H166 1.50, H159 1.60, Si162 2.72", "Si162": "H164 1.48, H163 1.48, H165 1.48, H159 1.76, Si161 2.72"}, "loewdin_charges_e": {"Ge11": -0.19, "H159": 0.0, "Si161": 0.66, "Si162": 0.57, "mean of all atoms": 0.03}, "gap_eV": {"r²SCAN+rVV10": 1.71, "HSE06-D3(BJ)": 2.08}, "dipole_e_Å": 0.69}, {"state": "the path's end", "is": "a minimum", "energy_eV": -0.61, "lengths_Å": {"Si161–Ge11": 2.37, "Si162–H159": 1.49, "Si161–Si162": 4.24, "Ge11–H159": 4.16}, "stiff_vibrations_per_cm": [2042, 2203, 2211, 2215, 2221, 2227, 2231, 2234], "bonded_neighbours_Å": {"Ge11": "Si161 2.37, Ge23 2.45, Ge27 2.45, Ge12 2.50", "H159": "Si162 1.49", "Si161": "H166 1.48, H168 1.49, H167 1.49, Ge11 2.37", "Si162": "H165 1.48, H163 1.48, H164 1.48, H159 1.49"}, "loewdin_charges_e": {"Ge11": -0.03, "H159": -0.1, "Si161": 0.43, "Si162": 0.52, "mean of all atoms": 0.03}, "gap_eV": {"r²SCAN+rVV10": 1.78, "HSE06-D3(BJ)": 2.17}, "dipole_e_Å": 0.19}, {"state": "the surface after the step", "is": "a minimum", "lengths_Å": {"Si161–Ge11": 2.37}, "stiff_vibrations_per_cm": [2042, 2203, 2214, 2215], "bonded_neighbours_Å": {"Ge11": "Si161 2.37, Ge23 2.45, Ge27 2.45, Ge12 2.50", "Si161": "H166 1.49, H168 1.49, H167 1.49, Ge11 2.37"}, "loewdin_charges_e": {"Ge11": -0.03, "Si161": 0.44, "mean of all atoms": 0.03}, "gap_eV": {"r²SCAN+rVV10": 1.78, "HSE06-D3(BJ)": 2.17}, "band_edges_from_the_vacuum_eV": {"r²SCAN+rVV10": {"highest_filled": -5.11, "lowest_empty": -3.33}, "HSE06-D3(BJ)": {"highest_filled": -5.29, "lowest_empty": -3.12}}, "dipole_e_Å": 0.2}, {"state": "the leaving gas", "is": "a molecule of SiH₄", "lengths_Å": {"Si162–H159": 1.48}, "stiff_vibrations_per_cm": [2238, 2242, 2243, 2244], "bonded_neighbours_Å": {"H159": "Si162 1.48", "Si162": "H164 1.48, H163 1.48, H159 1.48, H165 1.48"}, "loewdin_charges_e": {"H159": -0.08, "Si162": 0.56, "mean of all atoms": 0.05}, "homo_lumo_gap_eV": {"r²SCAN+rVV10": 8.81, "HSE06-D3(BJ)": 9.02}}]}, "structures": {"about": "Positions in Å of the reacting groups and the atoms that hold them, with the vacuum along +z. The slab is periodic in its plane, so two bonded atoms may be printed a cell apart. The minima and saddles are r²SCAN+rVV10's.", "the path's start": "Ge11 8.79 8.00 15.32; Ge12 11.28 8.00 15.32; Ge23 8.12 6.00 14.08; Ge27 8.12 10.00 14.08; H159 8.31 8.00 16.78; Si161 5.98 6.82 17.95; Si162 5.99 9.17 17.94; H163 6.00 9.70 16.55; H164 4.78 9.70 18.62; H165 7.19 9.70 18.64; H166 4.77 6.30 18.64; H167 5.99 6.29 16.56; H168 7.19 6.30 18.65", "the saddle": "Ge11 8.66 7.99 15.54; Ge12 11.19 8.00 15.37; Ge23 8.13 6.06 14.07; Ge27 8.13 9.93 14.09; H159 7.04 8.59 17.02; Si161 6.81 7.20 17.79; Si162 6.04 9.81 17.80; H163 6.04 10.56 16.53; H164 4.70 9.59 18.37; H165 7.02 10.32 18.78; H166 5.73 7.22 18.83; H167 6.35 6.29 16.73; H168 8.08 6.96 18.51", "the path's end": "Ge11 8.75 7.99 15.36; Ge12 11.25 8.00 15.32; Ge23 8.12 6.00 14.06; Ge27 8.12 9.99 14.09; H159 6.01 10.58 17.12; Si161 8.01 7.88 17.61; Si162 5.96 11.53 18.26; H163 5.93 12.92 17.76; H164 4.74 11.26 19.06; H165 7.16 11.34 19.12; H166 8.46 9.07 18.36; H167 6.52 7.78 17.67; H168 8.59 6.67 18.24"}, "run_times": ["relaxations with the learned potential PET-MAD and D3(BJ) (160 atoms): 31 s on 8 vCPUs (AMD EPYC).", "search for the step's paths with the learned potential PET-MAD and D3(BJ) (168 atoms): 7,101 s on 16 vCPUs (AMD EPYC).", "r²SCAN+rVV10 relaxation in our DFT code, with the learned potential PET-MAD choosing the steps, 5 runs (160 to 168 atoms): 102 to 179 s each on 16 vCPUs (AMD EPYC).", "r²SCAN+rVV10 single point in our DFT code, with a search for lower electronic states, 8 runs (160 to 168 atoms): 234 to 621 s each on 16 vCPUs (AMD EPYC, Intel Xeon).", "r²SCAN+rVV10 relaxation of a molecule in our DFT code, with the learned potential PET-MAD choosing the steps, 2 runs (5 to 8 atoms): 16 to 56 s each on 8 vCPUs (AMD EPYC, Intel Xeon).", "r²SCAN+rVV10 single point of a molecule in our DFT code, with a search for lower electronic states, 4 runs (5 to 8 atoms): 19 to 25 s each on 8 vCPUs (AMD EPYC).", "r²SCAN+rVV10 search for saddles and their ends in our DFT code, with the learned potential PET-MAD choosing the steps (168 atoms): 1,581 s on 16 vCPUs (AMD EPYC).", "rev-vdW-DF2 single point of a molecule in our DFT code, with a search for lower electronic states, 2 runs (5 to 8 atoms): 11 to 13 s each on 8 vCPUs (AMD EPYC).", "RPBE single point of a molecule in our DFT code, with a search for lower electronic states, 2 runs (5 to 8 atoms): 6 to 7 s each on 8 vCPUs (AMD EPYC).", "HSE06-D3(BJ) single point of a molecule in our DFT code, with a search for lower electronic states, 2 runs (5 to 8 atoms): 13 to 25 s each on 8 vCPUs (AMD EPYC, Intel Xeon).", "ωB97M-V single point of a molecule in our DFT code, with a search for lower electronic states, 2 runs (5 to 8 atoms): 54 to 90 s each on 8 vCPUs (AMD EPYC, Intel Xeon).", "rev-vdW-DF2 single point in our DFT code, with a search for lower electronic states (160 atoms): 142 s on 16 vCPUs (AMD EPYC).", "RPBE single point in our DFT code, with a search for lower electronic states (160 atoms): 141 s on 16 vCPUs (AMD EPYC).", "HSE06-D3(BJ) single point in our DFT code, with a search for lower electronic states (160 atoms): 40 s on one H200.", "ωB97M-V single point in our DFT code, with a search for lower electronic states (160 atoms): 113 s on one H200.", "r²SCAN+rVV10 single point in our DFT code, with a search for lower electronic states (160 atoms): 623 s on 60 vCPUs (Intel Xeon).", "rev-vdW-DF2 single points on 4 structures in our DFT code, with a search for lower electronic states (168 atoms): 1,040 s on 16 vCPUs (AMD EPYC).", "RPBE single points on 4 structures in our DFT code, with a search for lower electronic states (168 atoms): 696 s on 16 vCPUs (AMD EPYC).", "HSE06-D3(BJ) single points on 4 structures in our DFT code, with a search for lower electronic states (168 atoms): 150 s on one H200.", "ωB97M-V single points on 4 structures in our DFT code, with a search for lower electronic states (168 atoms): 483 s on one H200.", "r²SCAN+rVV10 single points on 4 structures in our DFT code, with a search for lower electronic states (168 atoms): 2,075 s on 60 vCPUs (AMD EPYC).", "r²SCAN+rVV10 force constants by finite differences in our DFT code, 5 runs (160 to 168 atoms): 910 to 5,677 s each on 16 vCPUs (AMD EPYC, Intel Xeon).", "r²SCAN+rVV10 force constants by finite differences in our DFT code, 2 runs (5 to 8 atoms): 80 to 142 s each on 8 vCPUs (AMD EPYC, Intel Xeon).", "single points of a molecule or a capped cluster in HSE06-D3(BJ), ωB97M-V, r²SCAN+rVV10, in a triple-zeta basis, in our DFT code, 7 runs (5 to 22 atoms): 5 to 34 s each on 8 vCPUs (AMD EPYC, Intel Xeon).", "CCSD(T) of a molecule or a capped cluster in a triple-zeta basis, with MP2 in a quadruple-zeta one, in our DFT code, 5 runs (14 to 22 atoms): 45 to 228 s each on 16 vCPUs (AMD EPYC).", "CCSD(T) of a molecule or a capped cluster in a triple-zeta basis, with MP2 in a quadruple-zeta one, in our DFT code, 2 runs (5 to 8 atoms): 5 to 6 s each on 8 vCPUs (AMD EPYC, Intel Xeon)."]}